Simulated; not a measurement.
{"formula": "GeS2", "space_group": "I-42d", "property": "core-level shift in X-ray photoemission", "of": {"line": "Ge 3d", "reference": "germanium, in space group 227"}, "method": {"name": "r²SCAN without spin–orbit coupling, with a core electron taken out of one atom in a supercell of 48 atoms, and the valence electrons relaxed (ΔSCF). Our own script subtracts the reference crystal's result", "program": "VASP 6.6.1, with our DFT code and pydefect 0.10.1 for a charged supercell's images", "known_error": "In our tests on 31 lines of mostly covalent crystals with a gap and no oxygen or halogen, it missed the measured shifts by 0.3 eV on average, usually too high, and by about 0.9 in diamond, AlN and ZnS, while in ionic oxides most shifts were about 1 eV too high."}, "notes": ["The hole leaves the supercell charged. The screening part includes a correction of +0.37 eV for its periodic images, with the electrons' permittivity of 5.2 to 5.5 that our DFT code gives in r²SCAN.", "Counted from the valence band's top, as the known error's measurements of such crystals are too, a shift tells as much of that top as of the atom's charge. Counted from the Fermi level, as most spectra are, the line would lie higher by up to that top's real distance from the conduction band. The top is r²SCAN's, whose error differs between kinds of state, so a small shift between two crystals with unlike tops may be the functional's.", "The reference is counted from its valence band's top, so the shift is higher than it would be from its Fermi level, by up to its gap. The reference's hole is corrected for its periodic images, and that is subtracted with it.", "A positive shift is a higher binding energy than the reference's. The initial-state part is from the level's depth in the ground state, and the screening part is positive where the hole is screened less well than in the reference. Satellites, vibrations and surfaces are left out.", "The level's depth is from the crystal's own cell, and the screening part from two runs of the supercell with the same settings, with the hole and without. There the hole's atom is a species of its own, and the others may have softer PAW files.", "The reference was calculated at its measured structure.", "The remaining notes are on the crystal's structure and ground state.", "The measured crystal that matches it was made under high pressure, and may be only metastable at normal pressure.", "A real form can lie above another if it is made at high pressure or temperature. DFT can also misrank two forms, as r²SCAN puts rutile above anatase, and hcp Co above bcc.", "The gap in r²SCAN is typically 20 to 30% too narrow, by our tests."], "caution": "The crystal's structure or ground state is in some doubt; see the notes after the results.", "values": {"binding_energy_from_the_valence_band_top_eV": 29.52, "binding_energy_shift_eV": 0.16, "initial_state_part_eV": -0.34, "screening_part_eV": 0.5, "counted_from": "the valence band's top", "reference_counted_from": "the valence band's top"}, "structure": {"cell": {"a": 5.676, "c": 9.021}, "sites": [["Ge", "4a", 0, 0, 0], ["S", "8d", 0.2282, 0.25, 0.125]], "relaxed_in": "r²SCAN", "starting_structure": "a measured one from the Crystallography Open Database"}, "ground_state": {"method": "r²SCAN", "program": "our DFT code", "energy_above_hull_meV_per_atom": 7, "magnetic_order": "none"}, "notes_on_the_results": {"notes": ["The remaining notes are on the crystal's structure and ground state.", "Its volume ends 6% larger than in the measured structure from which it began, which is beyond the usual error.", "The crystal lies 7 meV per atom above another structure of this formula, a measured one (COD 2106673) in space group P2_1/c, whose strongest bonds, judged by their lengths, form layers."]}, "run_times": {"this_property": ["Our DFT code, r²SCAN DFPT permittivity and Born charges with their ground state, 2 runs: 34 s (2 atoms, 9×9×9 k-mesh, 12×12×12 non-uniform k-mesh for the field's response in a reduced basis) and 97 s (6 atoms, 5×5×5 k-mesh, 6×6×6 k-mesh for the field's response in a reduced basis) on 4 vCPUs (Intel Xeon).", "pydefect, image-charge correction, 2 runs: 2 s each on 4 vCPUs.", "Its runs, timed or not, include those on its reference."]}}